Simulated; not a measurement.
{"film": "amorphous InGaZnO₄ of low density (5.53 g/cm³)", "defect": "one added H", "method": "Plane-wave PAW DFT in VASP 6.6.1, with the potentials In_d, Ga_d_GW, Zn, O and H, at 450 eV, in a periodic amorphous cell of about 72 metal atoms, made self-consistent at the one k-point (¼, ¼, ¼). Each run begins with a rough one in PBEsol, which in a charged cell gives a BRMIX warning, as it starts from neutral atoms. Every run is a single point at a structure that r²SCAN relaxed in our DFT code, in a cell that a learned potential had quenched. A defect's structure is a minimum from a search about one site. It needn't be the lowest there, nor its charge the stable one. The cell has one defect for about 100 O, and a uniform background cancels any charge. Its O are matched to the perfect film's by the least movement, which also names any vacant site, and a distance from the defect is from the nearest of that site and its H. r²SCAN and LAK are meta-GGAs, and HSE06 is a screened hybrid. A quadrupole coupling, as NMR sees it, is C_Q = eQV_zz/h, where V_zz is the largest principal value in size of the electric field gradient at the nucleus, with the atoms at rest and no spin. η is that tensor's asymmetry, from 0 to 1, and near 1 the sign of C_Q means little. Q is 2.85783 for ²H, −25.58 for ¹⁷O, 772 for ¹¹⁵In, 107 for ⁷¹Ga and 122 for ⁶⁷Zn, in mb (Pyykkö, Mol. Phys. 116, 1328, 2018), the last good to 8%. The cores are frozen, so their polarisation is left out. The atoms described are any H, any hydroxyl's O, the nearest metal to any H on metal and, where electrons are trapped, the nearby metal or pair of metals whose spheres gain most s electrons in r²SCAN. Beside an H, those must also match the metals that hold the electrons in our DFT code. If that leaves no O or no metal, the most changed one is added, which is that within 4 Å whose 1s level the defect moves most, up or down. In, Ga and Zn count as bonded to O within 2.65, 2.35 and 2.5 Å, and to H within 2.45, 2.2 and 2.25, and H to O within 1.3.", "film's_making": "The film is modelled by 8 cubic, periodic and stoichiometric cells of 168 atoms, with no surface and no hydrogen of their own. A learned potential cooled each from a melt, at 10 K/ps from 1,900 to 700 K, in a swollen box that it then released, which left it less dense, with wider voids. r²SCAN relaxed the cells to zero pressure, though a cube keeps a shear stress of about 1 GPa, and aged them: it put a vacancy (neutral, and +2) or a proton at each O, or a hydride beside each metal atom, relaxed, undid that and relaxed again, and kept any form that was over 0.04 eV lower with no O–O or metal–metal bond. A wider search can still find lower ones. A sputtered or ALD film isn't made so, and its structure may differ.", "known_errors": "Against PySCF's r²SCAN with all electrons in 11 small molecules, the gradients at In, Ga and Zn were on average 10 to 12% too small with the usual potentials, and 2 to 4% with semicore ones, which free the next s and p shells. With either they were about 4% too small at O, and 3% too large at H. In four cells of amorphous InGaZnO₄, semicore potentials raised In's by 10%, Ga's by 9% and Zn's by 4%. No value here is corrected for that. In five defects' cells with the usual potentials, a cutoff of 600 eV or four k-points moved an element's in r²SCAN by under 1% on average. No larger cell was tried, and no second code has repeated a film.", "lab_check": "Against seven measured couplings of Zn, Ga and O in crystalline oxides and hydroxides, r²SCAN's median miss was 20%, which misses our bar of 15%, LAK's 20% and HSE06's 18%. r²SCAN's were 20 to 26% too small at three Ga, 43% at the one Zn, and up to 17% too large at three O. With semicore potentials, which we tried afterwards, its median miss was 18%. We found none at In or H, or in a film.", "series": "Quadrupole couplings: added H atoms in amorphous InGaZnO₄ of low density (5.53 g/cm³)", "cell": {"name": "cell 2, site 153", "atoms_with_no_defect": "In24 Ga24 Zn24 O96", "side_Å": 12.94, "film's_density_g/cm³": 5.53}, "charge": "−1", "hydrogen_is": "a hydroxyl", "atoms_within_4_Å_of_the_defect_or_described_below,_by_their_numbers_in_this_cell,_xyz_in_Å": "H 168: 0.00 0.00 0.00; O 133: 0.22 0.80 0.56; O 131: 0.40 -1.25 -1.14; In 17: 1.88 -0.13 1.70; O 89: -1.54 0.97 -1.77; Ga 31: -1.04 1.88 1.55; O 117: 0.75 -1.94 1.69; In 22: 0.33 2.36 -1.43; In 13: -1.50 -1.16 -2.06; Zn 52: 0.46 -2.86 -0.11; In 21: 2.28 -0.60 -2.02; O 118: 3.12 -0.05 -0.12; Ga 46: -1.13 -2.13 2.02; O 97: 1.34 1.14 -2.77; O 153: 0.02 3.42 0.40; O 86: -1.92 0.75 2.76; Zn 61: -2.97 -0.68 1.88; O 158: -2.48 2.56 0.64; O 125: 2.41 1.92 2.10; In 0: -3.50 1.33 -0.82; O 73: -1.00 -3.71 0.93", "about_this_form": ["In r²SCAN this form's highest filled level lies over the conduction edge or within 0.3 eV of it, so in a larger cell the band may take its electrons.", "Its H is bonded as at charge +1, and metals nearby trap the two further electrons. Except in Ga-rich films with no In, such forms nearly always lie over their site's form at +1 in HSE06, even with the Fermi level at the conduction edge."], "nuclei": [{"nucleus": "²H of atom 168", "is": "a hydroxyl's H", "neighbours_(and_how_many_O_each_metal_has)": "nearest O at 0.999 and 1.74 Å; its O has Ga at 1.94 Å (5 O), In at 2.22 Å (6 O), In at 2.53 Å (6 O)", "C_Q_MHz": {"r²SCAN": 0.202, "LAK": 0.199, "HSE06": 0.202}, "η": {"r²SCAN": 0.05, "LAK": 0.05, "HSE06": 0.05}}, {"nucleus": "¹⁷O of atom 133", "is": "a hydroxyl's O", "neighbours_(and_how_many_O_each_metal_has)": "Ga at 1.94 Å (5 O), In at 2.22 Å (6 O), In at 2.53 Å (6 O); H at 0.999 Å", "from_the_defect_Å": 1.0, "in_the_perfect_film": "Ga at 1.84 Å (5 O), In at 2.10 Å (5 O), In at 2.15 Å (6 O)", "moved_from_there_Å": 0.35, "in_the_perfect_film_in_r²SCAN": {"C_Q_MHz": 5.19, "η": 0.15}, "C_Q_MHz": {"r²SCAN": -4.79, "LAK": -5.0, "HSE06": -4.82}, "η": {"r²SCAN": 0.48, "LAK": 0.43, "HSE06": 0.52}}, {"nucleus": "⁷¹Ga of atom 46", "is": "a metal with a share of the trapped electrons", "neighbours": "O at 1.87, 1.92 and 1.93 Å; nearest metal Zn at 2.34 Å", "from_the_defect_Å": 3.14, "in_the_perfect_film": "O at 1.80, 1.84, 1.87 and 1.88 Å; nearest metal Zn at 2.68 Å", "moved_from_there_Å": 0.39, "s_electrons_gained_in_r²SCAN": 0.12, "in_the_perfect_film_in_r²SCAN": {"C_Q_MHz": -20.2, "η": 0.85}, "C_Q_MHz": {"r²SCAN": 25.8, "LAK": 26.5, "HSE06": 27.0}, "η": {"r²SCAN": 0.63, "LAK": 0.71, "HSE06": 0.66}}, {"nucleus": "⁶⁷Zn of atom 61", "is": "a metal with a share of the trapped electrons", "neighbours": "O at 1.97, 1.98 and 2.10 Å; nearest metal Ga at 2.34 Å", "from_the_defect_Å": 3.58, "in_the_perfect_film": "O at 1.88, 1.99, 2.01 and 2.03 Å; nearest metal In at 2.77 Å", "moved_from_there_Å": 1.02, "s_electrons_gained_in_r²SCAN": 0.09, "in_the_perfect_film_in_r²SCAN": {"C_Q_MHz": -25.4, "η": 0.33}, "C_Q_MHz": {"r²SCAN": 20.1, "LAK": 20.8, "HSE06": 21.2}, "η": {"r²SCAN": 0.62, "LAK": 0.66, "HSE06": 0.68}}], "other_atoms_within_4_Å": {"columns": "the atom (and its neighbours), its distance from the defect in Å, C_Q in MHz in the perfect film in r²SCAN, the same here in r²SCAN, LAK and HSE06, and η here in r²SCAN", "rows": ["O 131 (In2Zn, was In2GaZn) 1.74 -2.43 3.33 3.10 3.50 0.85", "In 17 (6 O, was 5 O) 2.54 218 225 224 236 0.72", "O 89 (In4) 2.54 -2.95 -1.57 -1.47 -1.63 0.65", "Ga 31 (5 O) 2.65 21.2 12.7 12.9 13.2 0.97", "O 117 (InGaZn2) 2.68 1.95 2.13 2.04 2.21 0.47", "In 22 (6 O) 2.78 248 273 270 288 0.89", "In 13 (5 O) 2.80 -205 163 160 174 0.81", "Zn 52 (4 O) 2.90 22.5 28.2 28.8 28.4 0.16", "In 21 (6 O) 3.10 52 -99 -98 -105 0.67", "O 118 (In3Zn) 3.12 2.66 2.64 2.46 2.69 0.27", "O 97 (In2Ga) 3.28 5.46 5.71 5.25 5.99 0.50", "O 153 (InGa2Zn) 3.44 2.72 3.64 3.45 3.77 0.17", "O 86 (GaZn3, was Ga2Zn2) 3.44 2.84 -2.05 -2.01 -2.21 0.60", "O 158 (InGaZn) 3.62 4.85 4.31 4.09 4.50 0.24", "O 125 (In2GaZn) 3.73 4.08 4.77 4.59 4.93 0.68", "In 0 (6 O) 3.83 -188 -182 -180 -191 0.10", "O 73 (InGa2Zn) 3.96 2.90 1.49 1.47 1.43 0.70"]}, "run_times": ["r²SCAN ground state, with core levels and field gradients, in VASP, 2 runs (168 to 169 atoms): 671 to 1,280 s each on 16 vCPUs (AMD EPYC, Intel Xeon).", "LAK ground state, with core levels and field gradients, in VASP (169 atoms): 919 s on 16 vCPUs (AMD EPYC).", "HSE06 ground state, with core levels and field gradients, in VASP (169 atoms): 2,919 s on 16 vCPUs (Intel Xeon)."]}